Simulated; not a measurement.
{"title": "A matched pair for the selective deposition of HfO₂: HfCp(NMe₂)₃, with no inhibitor, on TiC(100) and on SiO₂", "precursor": "HfCp(NMe₂)₃ [(cyclopentadienyl)tris(dimethylamido)hafnium]", "series": ["Selective deposition: HfCp(NMe₂)₃ [(cyclopentadienyl)tris(dimethylamido)hafnium], with no inhibitor, on two surfaces. The first is each member in turn, and the second is amorphous SiO₂ with 4.1 OH per nm²", "Selective deposition: each precursor, with no inhibitor, on two surfaces. The first is bare TiC(100), and the second is amorphous SiO₂ with 4.1 OH per nm²"], "method": "Plane-wave PAW DFT, on periodic slabs. Learned potentials quenched any glass and proposed the poses and paths, and r²SCAN+rVV10 refined the lowest, so it gives the structures, bond lengths and charges. The other functionals' energies are single points on those structures, with hybrids only where the slab has a gap. A lower pose or path may exist, and only a few sorts of first reaction were searched.", "known_errors": "Such calculations failed our test of whether they predict a measured selectivity. A kinetic rule, which we fixed beforehand, turned their energies into a call of growth on one surface, on the other, or with no selectivity. It was right for 22 of 50 published cases (44%), where always saying “no selectivity” is right for 25. Of the 25 selective cases it got 6 and had 3 backwards, and it called 9 of the other 25 selective. Where all the functionals agreed it was right for 19 of 38. On 24 further cases it got 11, as does that same guess. This tests the slabs, the energies and that rule together, and says nothing of any one energy's accuracy. The simpler comparisons of rates that are given here weren't tested themselves, and neither they nor the methods' agreement should be read as a forecast of whether or where a film grows. Each surface is one small, ideal patch, which is taken to stay as it is. A rate is that of the most reactive site that was found, however scarce, so a face with few such sites can seem as reactive as one with many. Steps, grain boundaries, dirt, later reactions, the precursor's decomposition in the gas and the growth of nuclei are left out, so a ratio of first steps' rates isn't a film's selectivity. This method's transition states missed our check against measurements: r²SCAN+rVV10 put 18 of 19, mostly of small molecules on silicon and metals, lower against the gas than experiments do, and was off by 0.38 eV on average (76% of their mean size, or 3.7 decades in a rate at 250 °C), and rev-vdW-DF2 by 0.30 eV (59%). A second check judged r²SCAN+rVV10's mean errors by pass marks that we fixed beforehand. Its measurements are mostly of small molecules, and its desorptions mostly of weakly bound ones, near 200 K. The 55 free-energy barriers to desorption from metals were 22% off, mostly too high, which passes, but is no better than guessing one value for all (rev-vdW-DF2 was 30% off, mostly too low, and misses). Without Au and Ag r²SCAN+rVV10's error is 32%, which would miss. The 31 on bare oxides and graphite were 18% off, which passes (rev-vdW-DF2 was 29% off, and misses). The 20 prefactors of desorption were 1.5 decades off, mostly too high, which only just passes, but is no better than guessing one value for all. The 16 free-energy barriers to a first reaction on metals were 26% off, mostly too low, which misses (rev-vdW-DF2 was 26% off, mostly too low, and misses). The 14 free-energy barriers to a layer's decomposition on metals were 51% off, mostly too high, which misses, and is no better than guessing one value for all (rev-vdW-DF2 was 50% off, and misses). The worst was four times too high, in a perfect layer that left its fragments no free site, and 3 more layers gave no value. The 10 chances that a precursor reacts at a collision were 4.2 decades off, too high in 8, which misses, and is no better than guessing one value for all (rev-vdW-DF2 was 4.0 decades off, too high in 8, and misses). About half of those references are our estimates from the dose that saturates a face, whereas the calculation is for its best site. The 12 chances that H₂ or CH₄ reacts at a collision with a metal were 1.6 decades off, too high in 12, which passes (rev-vdW-DF2 was 1.0 decades off, too high in 10, and passes). The 43 full layers' densities were 27% off, which misses. On metals the outcome was right for 42 of 43 molecules that react on heating, and 18 of 27 that leave whole, which misses. Another 5 of its slowest cases hadn't ended. No rate was checked for a precursor of Mo, Ru or Hf, on a native oxide, or for any precursor on a layer. The SiO₂ slab isn't in its lowest form. The values here count from the slab as it was prepared, unless they say otherwise.", "definitions": "Energies are electronic ones, in eV, with no zero-point term. A binding energy, a top and a reaction energy count from the surface and the molecule apart, and are negative where they lie lower. A reaction's top is its highest saddle, or what stands in for one, and its products may lie higher still. Its barrier is that top above the whole molecule's bound state, as it's given. No barrier was searched between that state and the gas or a path's start, so the desorption barrier is taken as the binding's size. A reaction's values are those of the site where its path was followed, and its product may lie lower at another. A table of the fastest reaction's rates takes each method's own fastest at each temperature. A star marks what is bound to the surface, and ·H a molecule or ligand that has taken up a hydrogen.", "rates": {"about": "Rates are by transition-state theory, from each named method's energies on r²SCAN+rVV10's structures, with a value for each temperature. The spread is the range of the methods' logarithms. rev-vdW-DF2 and optB88-vdW are close kin, so their agreement shows little. Gases are ideal, with their translation, rigid rotation, symmetry number and spin. Calculated vibrations are r²SCAN+rVV10's harmonic ones, of the whole molecule and of the surface's light atoms that it engages. A small imaginary one counts as real, and any under 50 cm⁻¹ is raised to that. Estimated vibrations come from a rule of ours, which turns a gas's rigid motions into soft vibrations and is fitted to calculated ones, so their prefactors are only typical ones. On 919 calculated states, most of them outside that fit, it misses the free energy's thermal part by 12% on average (about 13-fold in a rate at 280 °C), and by far more with bulky ligands, so it's shifted to match a like calculated state where there is one. Every site is taken to cover 0.2 nm², to match the calculated one, to ignore its neighbours and to trap each molecule that strikes it while it's empty. Desorption follows from that by detailed balance. “At once” marks a constant over kT/h, about 10¹³ s⁻¹, where this theory fails and no spread is given. A reaction's rate is how fast an unreacted site is converted for good, if that were its only reaction. A product can fall back until its by-product leaves, or until a further step uses it up, which is assumed to take a second. Only the time that a site spends unreacted is counted, so a rate can exceed that step's. The rate includes the wait for a molecule, so it can't exceed the collisions, and methods that all reach that limit may still differ on the barrier. Tunnelling, other conformers and a weakly bound molecule's free gliding are left out, so the spread isn't the whole error. These are single steps on an ideal face, and not rates of growth.", "celsius": [150, 250, 350], "pressures_Pa": {"precursor": 10}}, "surfaces": {"TiC(100)": {"is": "bare TiC(100)", "work_function_eV": {"r²SCAN+rVV10": 4.5}}, "SiO₂": {"is": "amorphous SiO₂ with 4.1 OH per nm²", "note": "This is one patch of 1.5 nm² of one glass, whose sites differ from each other and from other patches'. It has strained small rings, and hollows about 5 Å deep.", "slab's_band_edges_from_the_vacuum_eV": {"r²SCAN+rVV10": {"highest_filled": -8.15, "lowest_empty": -1.93}, "HSE06-D3(BJ)": {"highest_filled": -9.09, "lowest_empty": -1.75}}}}, "precursor_on_the_clean_surfaces": {"TiC(100)": {"cell": "1.21 nm², 104 atoms before the gas, 3×3 k-points and 510 eV", "whole_molecule": {"held_by": "1 bond between its Hf and the face's C and 3 bonds between its N and the face's Ti", "shortest_distances_Å": {"its Hf to the face's C": 2.48, "its N to the face's Ti": 2.3}, "its_most_stretched_bond": "Hf–N, by 12%", "bader_charge_of_the_bound_molecule_e": -0.15, "binding_energy_eV": {"r²SCAN+rVV10": -1.64, "rev-vdW-DF2": -1.36, "optB88-vdW": -1.61, "spread": "0.28 eV (17%)"}, "vibrations": "calculated", "desorption": {"log10_prefactor_per_second_at_250_C": 23.1, "log10_rate_constant_per_second": {"r²SCAN+rVV10": [5.2, 8.7, 11.0], "rev-vdW-DF2": [8.6, 11.4, "at once"], "optB88-vdW": [5.6, 9.0, 11.2], "spread": [3.4, 2.7, null]}}}, "fastest_reaction_by_r²SCAN+rVV10_at_250_C": {"equation": "HfCp(NMe₂)₃ → Hf(C₅H₅)(NMe₂)₂* + NMe₂*", "doubts": ["Some of these results are doubtful; see the notes after them."], "sort": "scission of its Hf–NMe₂ bond", "lengths_at_its_top_Å": {"Hf–N, parting": 3.84}, "bader_charge_of_the_gas's_atoms_at_its_end_e": -0.05, "barrier_eV": {"r²SCAN+rVV10": 0.45, "rev-vdW-DF2": 0.39, "optB88-vdW": 0.47, "spread": "0.08 eV (18%)"}, "reaction_energy_eV": {"r²SCAN+rVV10": -2.02, "rev-vdW-DF2": -1.72, "optB88-vdW": -1.84, "spread": "0.30 eV (15%)"}, "vibrations": "calculated", "log10_prefactor_per_second_at_250_C": 12.8, "notes_on_the_results": {"doubts": ["By r²SCAN+rVV10 at 250 °C its product mostly falls back, so its rate rests on the assumed further step, and would be higher if that is quicker.", "One of its bonds parts where no saddle was located, so its saddle is that of another stage.", "Its saddle is very loose, or another motion's.", "On its path the molecule comes near its periodic image, so the values include that contact."]}}, "log10_rate_of_the_fastest_reaction_per_site_per_second": {"r²SCAN+rVV10": [2.5, -1.8, -4.7], "rev-vdW-DF2": [-1.1, -4.7, -7.1], "optB88-vdW": [0.3, -3.6, -6.2], "spread": [3.6, 2.9, 2.4]}, "other_reactions": [{"equation": "HfCp(NMe₂)₃ → C₁₁H₂₂HfN₃* + H*, by C–H scission", "r²SCAN+rVV10": {"reaction_energy_eV": -1.21}, "notes_on_the_results": {"doubts": ["At 250 °C its product mostly falls back."]}}, {"equation": "HfCp(NMe₂)₃ → Hf(NMe₂)₃* + C₅H₅*", "doubts": ["Some of these results are doubtful; see the notes after them."], "r²SCAN+rVV10": {"reaction_energy_eV": -1.02}, "notes_on_the_results": {"doubts": ["At 250 °C its product mostly falls back.", "A stretch of its way has no located saddle, and a higher one may lie there.", "One of its bonds parts where no saddle was located, so its saddle is that of another stage.", "Its reaction energy is that of a lower form of the product, to which no way was calculated."]}}]}, "SiO₂": {"cell": "1.45 nm², 101 atoms before the gas, 1×1 k-points and 540 eV", "doubts": ["Some of these results are doubtful; see the notes after them."], "whole_molecule": {"held_by": "1 hydrogen bond between its N and the face's H", "shortest_distances_Å": {"its N to the face's H": 1.6}, "its_most_stretched_bond": "Hf–N, by 5%", "bader_charge_of_the_bound_molecule_e": 0.15, "binding_energy_eV": {"r²SCAN+rVV10": -1.3, "rev-vdW-DF2": -1.15, "optB88-vdW": -1.51, "HSE06-D3(BJ)": -1.37, "ωB97M-V": -1.32, "spread": "0.36 eV (28%)"}, "vibrations": "calculated", "desorption": {"log10_prefactor_per_second_at_250_C": 20.6, "log10_rate_constant_per_second": {"r²SCAN+rVV10": [6.2, 9.0, 10.9], "rev-vdW-DF2": [8.0, 10.4, 12.0], "optB88-vdW": [3.7, 6.9, 9.1], "HSE06-D3(BJ)": [5.4, 8.3, 10.3], "ωB97M-V": [6.0, 8.8, 10.7], "spread": [4.3, 3.5, 2.9]}}}, "fastest_reaction_by_r²SCAN+rVV10_at_250_C": {"equation": "O–H* + HfCp(NMe₂)₃ → O–Hf(C₅H₅)(NMe₂)₂* + HNMe₂", "sort": "exchange of its NMe₂ with the face's O–H", "lengths_at_its_top_Å": {"O–H, parting": 1.85, "H–N, forming": 1.02, "Hf–O, forming": 2.92}, "barrier_eV": "Its top lies below the bound state that is given.", "reaction_energy_with_the_by_product_in_the_gas_eV": {"r²SCAN+rVV10": -1.74, "rev-vdW-DF2": -1.66, "optB88-vdW": -1.95, "HSE06-D3(BJ)": -1.9, "ωB97M-V": -1.85, "spread": "0.29 eV (17%)"}, "desorption_barrier_of_the_by_product_eV": {"r²SCAN+rVV10": 0.58, "rev-vdW-DF2": 0.46, "optB88-vdW": 0.57, "HSE06-D3(BJ)": 0.44, "ωB97M-V": 0.62, "spread": "0.18 eV (31%)"}, "vibrations": "calculated"}, "log10_rate_of_the_fastest_reaction_per_site_per_second": {"r²SCAN+rVV10": [4.1, 4.1, 4.0], "rev-vdW-DF2": [4.1, 4.1, 4.0], "optB88-vdW": [4.1, 4.1, 4.0], "HSE06-D3(BJ)": [4.1, 4.1, 4.0], "ωB97M-V": [4.1, 4.1, 4.0], "spread": [0.0, 0.0, 0.0]}, "other_reactions": [{"equation": "O–H* + HfCp(NMe₂)₃ → O–Hf(NMe₂)₃* + CpH", "doubts": ["Some of these results are doubtful; see the notes after them."], "r²SCAN+rVV10": {"reaction_energy_with_the_by_product_in_the_gas_eV": -0.67}, "notes_on_the_results": {"doubts": ["Another proposed path, which might be lower, came to nothing in DFT."]}}], "notes_on_the_results": {"doubts": ["One of its paths starts from a minimum at about -1.8 eV in r²SCAN+rVV10, which lies below the bound molecule but wasn't counted as whole. A molecule that settles there is held more firmly, and may face higher barriers, than is given."]}}}, "comparison": {"about": "These are calculated steps on ideal slabs, and no forecast of whether or where a film grows, even where the methods agree. A rule that we built on such steps called 22 of 50 published cases of selective deposition rightly (44%), where always saying “no selectivity” gets 25. What follows comes from the same states as the rates above. The precursor's uptake is how often an empty site gains it for at least a second. Where the bound molecule stays that long, every collision is assumed to count, less any that a calculated saddle before that state turns back. Otherwise it's the collisions times the chance of its likeliest reaction that leaves its central atom there. It has a range where a product can fall back or carry that atom off, or where the whole molecule, if it ignored its neighbours, would fill most sites but leaves within a second, as the further step that uses that state up takes a second or no time. Where r²SCAN+rVV10 has a by-product leave within that second, its calculated exit is the further step, and gives no range.", "log10_of_the_precursor's_uptake_on_TiC(100)_over_that_on_SiO₂": {"r²SCAN+rVV10": ["-1.6 to 0.0", "-5.8 to -0.3", "-8.7 to -1.7"], "rev-vdW-DF2": ["-5.2 to -0.5", "-8.8 to -2.3", "-11.1 to -3.5"], "optB88-vdW": ["-3.8 to 0.0", "-7.6 to -0.7", "-10.2 to -2.1"], "spread": [3.6, 3.0, 2.4]}, "at_250_C": "By r²SCAN+rVV10, on TiC(100) the precursor is taken up by reacting (HfCp(NMe₂)₃ → Hf(C₅H₅)(NMe₂)₂* + NMe₂*), at about 10^-2 s⁻¹, or at about 10^4 s⁻¹ if that product, which can fall back, is used up at once. On TiC(100) part of that reaction's way has no calculated top, so the rate may be too high. On TiC(100) that reaction may have an easier way than the one that is given, so the rate may be too low. On SiO₂ the precursor is taken up by reacting (O–H* + HfCp(NMe₂)₃ → O–Hf(C₅H₅)(NMe₂)₂* + HNMe₂), at about 10^4 s⁻¹. Its calculated uptake is left undecided between the two by r²SCAN+rVV10 and optB88-vdW, but at least tenfold faster on SiO₂ by rev-vdW-DF2."}, "run_times": {"about": "Measured hours of all the calculations that this pair draws on, most of which other records share. A card is a GPU.", "programs": ["dft", "dft", "PET-MAD-S 1.6.0", "dft-python", "simple-dftd3 1.7"], "r²SCAN+rVV10": {"core_hours": 811.33, "card_hours": 0.39}, "rev-vdW-DF2": {"core_hours": 44.46}, "optB88-vdW": {"core_hours": 68.38}, "HSE06-D3(BJ)": {"core_hours": 2.48, "card_hours": 0.08}, "ωB97M-V": {"core_hours": 16.42, "card_hours": 0.17}, "searches, and other runs": {"core_hours": 223.84, "card_hours": 0.08}}}